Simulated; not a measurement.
{"formula": "PbS2", "space_group": "Pa-3", "property": "dielectric response", "method": {"name": "r²SCAN perturbation theory for the field, and r²SCAN+rVV10 finite displacements for the vibrations, at 0 K", "program": "dft", "known_error": "In our tests of r²SCAN on salts of Pb or Bi, without spin–orbit coupling, no electronic permittivity under 10 was compared with a measurement."}, "notes": ["The indices and the reflectance, at normal incidence, hold well below the gap and above the vibrations, and the polarisability is by Clausius and Mossotti's relation.", "Tensors have x along a and y in the plane of a and b, and a Born tensor is that of the atom at its site's listed position, with a row for each direction of the field.", "The listed frequencies are harmonic, at Γ and transverse, with each degenerate set given once, and a negative one is imaginary. Stability away from Γ wasn't calculated.", "The remaining notes are on the crystal's structure and ground state.", "Without spin–orbit coupling, the gap in r²SCAN+rVV10 of a compound of Pb, Bi or Po can be far wider than the real one, as it is in PbTe and Bi₂Te₃.", "With spin–orbit coupling a gap in r²SCAN+rVV10 is usually too narrow, so it needn't be nearer the real one than the gap without."], "caution": "Some of these results are doubtful; see the notes after them.", "structure": {"cell": {"a": 6.885}, "sites": [["Pb", "4a", 0, 0, 0], ["S", "8c", 0.4128, 0.4128, 0.4128]], "relaxed_in": "r²SCAN+rVV10", "starting_structure": "a calculated one from the Open Quantum Materials Database"}, "values": {"static_permittivity": null, "electronic_permittivity": 8.77, "ionic_permittivity": null, "refractive_index": 2.96, "principal_refractive_indices": [2.961, 2.961, 2.961], "birefringence": 0.0, "reflectance_below_the_gap": 0.245, "electronic_polarisability_Å3_per_formula_unit": 14.1, "static_permittivity_tensor": null, "electronic_permittivity_tensor": [[8.77, 0, 0], [0, 8.77, 0], [0, 0, 8.77]], "born_charges_e": [{"site": "Pb", "mean": 3.66, "tensor": [[3.66, -0.05, -0.26], [-0.26, 3.66, -0.05], [-0.05, -0.26, 3.66]]}, {"site": "S", "mean": -1.83, "tensor": [[-1.83, 0.61, 0.53], [0.53, -1.83, 0.61], [0.61, 0.53, -1.83]]}], "infrared_active_frequencies_cm-1": [-17, 32, 66, 99, 120], "permittivity_that_each_adds": null, "other_optical_frequencies_cm-1": [-15, 45, 85, 110, 193, 193, 208, 479, 489], "highest_polar_longitudinal_frequency_cm-1": 189}, "ground_state": {"method": "r²SCAN+rVV10", "program": "dft", "energy_above_hull_meV_per_atom": 73, "magnetic_order": "none"}, "notes_on_the_results": {"notes": ["The least direct gap is only 1.32 eV in r²SCAN+rVV10, whose gaps are usually too narrow, and spin–orbit coupling is left out, so the electronic permittivity and the figures that follow from it may be far off.", "The static permittivity is too unsure to count as a result. A polar vibration, at 17i cm⁻¹, is too near zero to tell whether the crystal would distort, since for such a vibration a real frequency under 21 cm⁻¹ can't be told from an imaginary one. From the electrons and the real vibrations alone, the static permittivity would be 23.0. That leaves out a polar vibration that came out imaginary or at zero, so a real crystal's value may be far higher for a field along that vibration's dipole.", "The lowest optical vibration's kinetic energy is 85% S and 15% Pb, and the highest one's 100% S.", "The structure's symmetry forbids piezoelectricity.", "The remaining notes are on the crystal's structure and ground state.", "Another structure of this formula, one from the Materials Project in space group I4/mcm, lies 46 meV per atom below the crystal."]}, "run_times": {"this_property": ["r²SCAN+rVV10 finite-difference Γ-point phonons with their ground state, 2 runs (12 atoms): 19 s (5×5×5 k-mesh) and 53 s (250 k-points) on 16 vCPUs (AMD EPYC).", "r²SCAN DFPT permittivity and Born charges with their ground state (12 atoms, 5×5×5 k-mesh, further k-points of its own for the field's response): 23 s on 16 vCPUs (AMD EPYC).", "Together these used 25 vCPU-minutes."]}}